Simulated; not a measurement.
{"formula": "YSc3O6", "space_group": "P2_1/m", "property": "point defect", "of": {"defect": "Zr on Sc's site", "site": ["Sc", "2e", 0.677, 0.25, 0.0091]}, "method": {"name": "HSE06 supercell at one k-point, with the atoms held where r²SCAN left them after a search in PBEsol, and corrected for its size", "program": "VASP 6.6.1, with our DFT code for the band gap and the permittivities, and pydefect 0.10.1 for the correction", "known_error": "Twenty donors' levels were 0.13 eV from measured ones on average, but the eight deeper than 0.1 eV were 0.3 off and the worst 1.2."}, "notes": ["Only the nearest neighbours are listed, so longer bonds may be left out.", "The remaining notes are on the crystal's structure and ground state.", "The gap in r²SCAN is typically 20 to 30% too narrow, by our tests."], "caution": "Some of these results are doubtful; see the notes after them.", "values": {"host_band_gap_eV": 4.27, "stable_charges": [1, 0], "transition_levels": [{"charges": "+1/0", "above_valence_band_eV": 4.23, "below_conduction_band_eV": 0.04, "kind": "shallow donor"}]}, "structure": {"cell": {"a": 8.65, "b": 3.183, "c": 8.791, "beta": 108.04}, "sites": [["Y", "2e", 0.0567, 0.25, 0.1948], ["Sc", "2e", 0.1676, 0.25, 0.5907], ["Sc", "2e", 0.4519, 0.25, 0.3308], ["Sc", "2e", 0.677, 0.25, 0.0091], ["O", "2e", 0.1179, 0.25, 0.9559], ["O", "2e", 0.3975, 0.25, 0.5584], ["O", "2e", 0.465, 0.25, 0.102], ["O", "2e", 0.7219, 0.25, 0.7703], ["O", "2e", 0.7949, 0.25, 0.2573], ["O", "2e", 0.9243, 0.25, 0.5924]], "relaxed_in": "r²SCAN", "starting_structure": "a calculated one from the Alexandria database"}, "ground_state": {"method": "r²SCAN", "program": "our DFT code", "energy_above_hull_meV_per_atom": 42, "magnetic_order": "none"}, "notes_on_the_results": {"notes": ["Charges from +1 to −1 were calculated, in a supercell of 80 atoms whose images lie 10.2 Å apart. There, at one mean-value k-point, away from Γ, VASP relaxed ten defect structures with PBEsol, and then, with r²SCAN, the best at each charge that the defect held. A relaxation stops, often at its first step in the second functional, once it is predicted to gain under 4 meV more in the first or 8 meV in the second, and that gain is counted. One that runs out of steps may have up to 50 meV left. The size correction (after Kumagai and Oba) uses a static permittivity of 18 to 22 by axis. Of three sites it is on the one that is lowest at a charge of +1, by 0.37 and 0.46 eV in PBEsol. Its other charges were started only there, and on another site its levels may differ.", "VASP then ran HSE06 on two of the defect's structures and on the perfect cell, with the atoms held. Those are the states that were stable in r²SCAN or might become so, and the hybrid hasn't tested any other charge. The valence-band top is the perfect cell's highest level, moved by r²SCAN's step from its k-point to the true top, and the gap of 4.3 eV is HSE06's by our DFT code.", "As the Fermi level rises through the gap, the defect's charge goes from +1 to 0. (+1/0) is shallow: no deeper state of its electron was found, and a hydrogen-like model with a calculated band mass of 1 free-electron masses binds it by roughly 0.036 eV. No negative state was found to be stable in the gap.", "Counting from the valence-band top, the study from r²SCAN's energies, in the same gap, has (+1/0) shallow, about 0.036 eV from the conduction-band bottom by a hydrogen-like model.", "At a charge of +1, it has 7 O at 2.07 to 2.27 Å, where Sc had 7 O at 2.06 to 2.33 Å.", "In HSE06 some of the charge is in a band at a charge of 0, so that state is left out.", "Where Zr has a partly filled d or f shell, its levels are less sure, since its structures and spins are r²SCAN's, and a hybrid too can misplace such a shell. At a charge of −1 the extra electrons spread widely from each of the search's usual starting structures that settled in PBEsol, whose conduction band lies too low. So four distorted starting structures were relaxed again at a k-point where that band lies 0.21 eV higher. None gave a settled structure with those electrons localised in the gap. A DX centre isn't ruled out.", "These further numbers aren't settled. A state at a charge of 0 isn't counted, since some of the charge is in a band. If it is counted, then by HSE06's own states, at +1 and 0, (+1/0) lies 0.09 eV inside the conduction band. The energy of so spread an electron depends on the cell. At its one k-point, the perfect crystal's lowest empty level lies 0.39 eV above the conduction-band bottom, and the electron gains up to 0.14 eV by exchange with itself.", "A shallow level's depth isn't the hybrid's own, since the model takes its mass and permittivity from the study in r²SCAN. HSE06 often makes so wide a gap too narrow, by a few tenths of an eV or, in the widest, by over 2 eV, so levels may lie further from one edge or both than is given, and one just inside the true gap may be missed."]}, "run_times": {"this_property": ["Our DFT code, r²SCAN single point (20 atoms, 48 k-points): 11 s on 4 vCPUs (Intel Xeon 6975P-C).", "Our DFT code, HSE06 single point (20 atoms, 30 k-points): 38 s on 16 vCPUs (Intel Xeon).", "Our DFT code, r²SCAN single point with band energies (20 atoms, 84 k-points, bands at 4 k-points): 5 s on 16 vCPUs (AMD EPYC).", "Our DFT code, r²SCAN DFPT Γ-point phonons, permittivity and Born charges with their ground state (20 atoms, 48 k-points, further k-points of its own for the field's response): 5 s on one H100 GPU.", "pydefect, finite-size charge corrections, 13 runs: 2 to 3 s each on 4 vCPUs, summing to 34 s.", "Its runs, timed or not, include those on the perfect crystal, and the semilocal search for the defect's structures."]}}